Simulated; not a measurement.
{"formula": "GaSnF5", "space_group": "C2/c", "property": "elastic stiffness", "method": {"name": "r²SCAN, from the stresses under small strains with the atoms relaxed, at 0 K", "program": "dft", "known_error": "In our tests of r²SCAN on semiconductors and insulators without moments, the bulk modulus was typically 6% from the measured one (167 crystals), and the shear modulus 4%, mostly too high (57)."}, "notes": ["The values leave out spin–orbit coupling.", "The remaining notes are on the crystal's structure and ground state.", "The gap of a halide in r²SCAN is typically 25 to 35% too narrow, by our tests."], "caution": "Some of these results are doubtful; see the notes after them.", "values": {"bulk_modulus_GPa": null, "shear_modulus_GPa": null, "young_modulus_GPa": null, "poisson_ratio": null, "elastically_stable": null, "elastic_constants_GPa": null, "density_g_per_cm3": 4.81}, "structure": {"cell": {"a": 7.309, "b": 7.459, "c": 7.27, "beta": 98.74}, "sites": [["Ga", "4a", 0, 0, 0], ["Sn", "4e", 0, 0.547, 0.25], ["F", "4e", 0, 0.0852, 0.25], ["F", "8f", 0.082, 0.2308, 0.5953], ["F", "8f", 0.2461, 0.0678, 0.0111]], "relaxed_in": "r²SCAN", "starting_structure": "a calculated one from the Alexandria database"}, "ground_state": {"method": "r²SCAN", "program": "dft", "energy_above_hull_meV_per_atom": 20, "magnetic_order": "none"}, "notes_on_the_results": {"notes": ["A strain of about 1% moves atoms by up to 0.50 Å, and that cell ends about 8 meV per atom below the relaxed crystal. So the crystal is unstable, or only a small barrier keeps it from a lower structure, and there are no reliable elastic constants. Atoms of the site F3, counting that element's sites in the structure's order, move furthest, one of them roughly along c, under the strain ε₂ = −1%, ε₄ = +1.5%, ε₆ = +0.2% (x along a and y in the plane of a and b).", "A linear fit to the stresses all the same gives, in GPa, C₁₁ = 58.1, C₁₂ = 10.2, C₁₃ = 22.1, C₂₂ = 37.3, C₂₃ = 16.4, C₃₃ = 112, C₄₄ = −47.0, C₅₅ = 3.8, C₆₆ = −0.8, C₁₅ = 18.5, C₂₅ = −0.6, C₃₅ = −4.5, C₄₆ = 41.2 (atoms relaxed under strains of about 1%, x along a and y in the plane of a and b). By those the crystal would be mechanically unstable, but such a fit can't show that it is. These numbers may be far off, and don't count as results.", "That fit includes the lower structure's stress, so its numbers aren't this crystal's.", "The remaining notes are on the crystal's structure and ground state.", "The crystal's relaxation moved far from the starting structure."]}, "run_times": {"this_property": ["r²SCAN relaxation in a fixed cell for the elastic constants, 8 runs (14 atoms, 96 k-points): from 11 s (5 steps) to 52 s (8 steps) on 16 vCPUs, summing to 2.9 min."]}}